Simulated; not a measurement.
{"formula": "Rb2Ga2O(BO3)2", "space_group": "P2_1/c", "property": "surface energy and band edges", "of": {"face": "(0 0 1)", "termination": "O, with RbO at 0.83 Å, RbGaO at 1.12 Å, Ga at 1.34 Å, O at 1.54 Å and B at 1.63 Å beneath it as cut"}, "method": {"name": "r²SCAN on a slab", "program": "dft"}, "notes": ["The cut breaks 14.7 Rb–O (2.73 to 3.35 Å) and 2.9 Ga–O (1.81 Å) bonds per nm², for the two new faces together.", "The slab is bare and stoichiometric. A learned potential (PET-OMat) chose its cut and starting positions, from which r²SCAN relaxed it, with its middle held.", "The remaining notes are on the crystal's structure and ground state.", "The gap in r²SCAN is typically 20 to 30% too narrow, by our tests."], "caution": "Some of these results are doubtful; see the notes after them.", "values": {"surface_energy_J_per_m2": null, "ionisation_energy_eV": null, "electron_affinity_eV": null}, "structure": {"cell": {"a": 8.743, "b": 7.805, "c": 11.949, "beta": 104.01}, "sites": [["Rb", "4e", 0.0316, 0.1262, 0.1261], ["Rb", "4e", 0.4414, 0.6213, 0.8472], ["Ga", "4e", 0.186, 0.5659, 0.1339], ["Ga", "4e", 0.3464, 0.1206, 0.8875], ["B", "4e", 0.1545, 0.0937, 0.4131], ["B", "4e", 0.3137, 0.6322, 0.5615], ["O", "4e", 0.0178, 0.0041, 0.3674], ["O", "4e", 0.1878, 0.7053, 0.5947], ["O", "4e", 0.2116, 0.1994, 0.3408], ["O", "4e", 0.2422, 0.0705, 0.5239], ["O", "4e", 0.2881, 0.027, 0.0122], ["O", "4e", 0.3247, 0.5352, 0.2722], ["O", "4e", 0.4549, 0.7177, 0.58]], "relaxed_in": "r²SCAN", "starting_structure": "a measured one from the Crystallography Open Database", "slab": {"atoms": 104, "thickness_A": 23.2, "surface_cell": {"a": 7.81, "b": 8.74, "gamma": 90.0}}}, "ground_state": {"method": "r²SCAN", "program": "dft", "energy_above_hull_meV_per_atom": 0, "magnetic_order": "none"}, "notes_on_the_results": {"notes": ["More than 3.5 Å below the face, neighbouring atoms move 0.5 Å against each other as the slab relaxes, so it may no longer be a piece of this crystal. So its figures are unreliable, and none is given as a value."], "on_the_method": {"known_error": "None applies, since it gives no value."}}, "run_times": {"this_property": ["The learned potential PET-OMat, first guess at the structure, which DFT may not use (52 atoms): 16 s on 4 vCPUs (AMD EPYC).", "The learned potential PET-OMat, screening and relaxations of candidate slabs, 4 runs: from 3.7 min (at most 128 atoms, 1 face) to 20 min (at most 128 atoms, 9 faces) on 16 vCPUs, summing to 48 min.", "r²SCAN relaxation in a fixed cell, 8 runs (cell with vacuum): from 24 s (52 atoms, 6 k-points, 7 steps) to 5.4 min (156 atoms, 4 k-points, 8 steps) on 16 vCPUs, summing to 21 min.", "r²SCAN single point, 12 runs: from 13 s (52 atoms, 18 k-points) to 2.5 min (156 atoms, 6 k-points, cell with vacuum) on 16 vCPUs, summing to 13 min.", "r²SCAN single point with band energies, 5 runs: from 17 s (52 atoms, 12 k-points, bands at 1 k-point) to 4.8 min (156 atoms, 6 k-points, bands at 17 k-points, cell with vacuum) on 16 vCPUs (Intel Xeon), summing to 16 min.", "r²SCAN single point with band energies (52 atoms, 8 k-points, bands at 1 k-point): 16 s on 4 vCPUs (AMD EPYC).", "HSE06 single point (52 atoms, 8 k-points): 31 s on 32 vCPUs (Intel Xeon).", "HSE06 single point (104 atoms, 4 k-points, cell with vacuum): 5.8 min on 16 vCPUs (Intel Xeon).", "Together these used 28 vCPU-hours.", "These runs were for 4 cuts of its faces together."]}}